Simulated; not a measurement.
{"formula": "InSnSe3", "space_group": "P-31m", "property": "spin–orbit splittings at the band edges", "method": {"name": "r²SCAN with spin–orbit coupling", "program": "dft", "known_error": "In our tests on 11 semiconductors with no atom heavier than tellurium, r²SCAN's split-off energies were typically 5% under the measured ones (in Carrier and Wei, arXiv:cond-mat/0403409), while its gaps are usually too narrow, and its spin splittings have had only one test against measurement (Sakano et al., arXiv:1205.3005)."}, "notes": ["The bands, and so the gap, were made self-consistent with spin–orbit coupling, with no atom moved.", "The crystal has an inversion, which with time reversal keeps every level twofold, so no band's spins are split.", "Coordinates of k are in the reciprocal axes of the conventional cell."], "caution": "The crystal's structure or ground state is in some doubt; see the notes after the results.", "values": {"r²SCAN_gap_without_the_coupling_eV": 0.42, "r²SCAN_gap_with_the_coupling_eV": 0.41, "valence_top_at": "near k = (0.43, 0.15, 0.05)", "conduction_bottom_at": "Γ", "valence_spin_splitting_meV": 0, "valence_spin_splitting_coefficient_α_eV_Å": 0, "conduction_spin_splitting_meV": 0, "conduction_spin_splitting_coefficient_α_eV_Å": 0}, "structure": {"cell": {"a": 6.791, "c": 6.957}, "sites": [["In", "2c", "1/3", "2/3", 0], ["Sn", "2e", 0, 0, 0.1935], ["Se", "6k", 0.3691, 0, 0.2595]], "relaxed_in": "r²SCAN+rVV10", "starting_structure": "a calculated one from the Alexandria database"}, "ground_state": {"method": "r²SCAN+rVV10", "program": "dft", "energy_above_hull_meV_per_atom": 84, "magnetic_order": "none"}, "notes_on_the_results": {"notes": ["Without the coupling, neither edge is a threefold level that lies clear of the other bands, so no split-off energy is given.", "The remaining notes are on the crystal's structure and ground state.", "In r²SCAN+rVV10, a gap as narrow as this crystal's is often half the real one, or less."]}, "run_times": {"this_property": ["r²SCAN single point, 2 runs (10 atoms): 7 s (4×4×4 k-mesh) and 21 s (150 k-points) on 4 vCPUs.", "r²SCAN single point with band energies, 2 runs (10 atoms, 96 k-points): 10 s (bands at 10 k-points) and 34 s (bands at 66 k-points) on 4 vCPUs.", "r²SCAN+SOC single point with band energies (10 atoms, 4×4×4 k-mesh, with a search for the band edges over many further k-points): 15 s on 16 vCPUs (Intel Xeon).", "Together these used 8.8 vCPU-minutes."]}}